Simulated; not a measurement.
{"fragment": "OH", "formula": "HO", "face": "Al₃Ti(110)", "about": "Part of a network of reactions for the thermal atomic layer deposition of Al3Ti on itself. The slab was cut from the crystal at rev-vdW-DF2's lattice (a = 3.833, c = 8.610 Å), and is 8.1 Å thick, with its lowest 57% of atoms held and Al outermost. In rev-vdW-DF2 it had the lowest surface energy of 23 endings of 9 low-index faces that aren't polar, each in its smallest cell, at chemical potentials midway between those of the film's equilibria with its two neighbouring solids. In rev-vdW-DF2's tests of this slab with Cl, CO and an adatom, a finer k-mesh than the energies' moved an energy of adsorption by up to 0.03 eV (1.9%), a wider cell (where the site was the same) by 0.007 eV (0.5%), and more held layers by 0.07 eV (4.5%), where the percentages are of those energies' mean size.", "method": "Plane-wave PAW DFT. rev-vdW-DF2 made the structures and vibrations, from starts that learned potentials proposed, and r²SCAN+rVV10, optB88-vdW and RPBE are single points on those structures. optB88-vdW is close kin to rev-vdW-DF2, so their agreement shows little, and RPBE has no dispersion, so it binds large fragments too weakly. A star marks what is adsorbed. Each fragment is alone in its cell on a clean face, where a film that grows is crowded and rough. Energies are electronic, with no zero-point energy unless they say so. The slab is Al66Ti18, with its lowest 48 atoms held, in a cell of 1.40 nm² by 22.5 Å, with a dipole correction. Its k-mesh is 2×2 shifted for structures and 3×3 shifted for energies, which are extrapolated from a Gaussian smearing of 0.2 eV. Each energy had a search for lower electronic states. rev-vdW-DF2's also tested for a magnet, and the other methods have spin only where it found one. Free molecules and solids were relaxed in rev-vdW-DF2 too, in cells and meshes of their own, and each method has one cutoff for them and the slab. Atoms count as bonded within 1.22 times the sum of their covalent radii plus 0.1 Å, and hollows of different stacking aren't told apart. Wavenumbers are with the slab held still, so by the reduced mass the stretch of a bond to one of its atoms is too low, by up to about half where that atom is much the lighter.", "search": "The learned potential PET-MAD relaxed 32 starts, which were made by docking it at random sites. It then tried 16 changes to the lowest. Another learned potential relaxed 48 more starts. DFT relaxed 3 of the proposed structures.", "known_errors": ["Against 9 binding energies of H, O and small molecules on Ru, Rh and Ir, derived from measurements, the mean absolute error was 0.33 eV (29% of the mean size) in rev-vdW-DF2, 0.49 (43%) in r²SCAN+rVV10, 0.33 (29%) in optB88-vdW and 0.29 (25%) in RPBE. In rev-vdW-DF2, all of them were too strong. RPBE's error is mostly that of NH₃ and two alkanes, which it binds too weakly or not at all. In rev-vdW-DF2, 7 differences between them of over 0.2 eV (0.61 on average) were 25% off, and 100% had the right sign. So rev-vdW-DF2 missed our pass mark (0.2 eV and 25%, with differences under 50% off and 85% right in sign). Trends between faces are barely tested. No measured case had a halogen, a precursor or a large ligand, or was on Mo or a compound.", "A random 75 early fragments were searched again, about three times as hard and from another seed. In rev-vdW-DF2 that found a state over 0.1 eV lower (3% of a mean formation energy) in 6 of them, by at most 0.8 eV. The larger ones among them had had about 50 to 65 starts on PET-MAD, where later ones have 112."], "formation_energy_eV": {"reaction": "H2O(g) → OH* + 0.5 H2(g)", "rev-vdW-DF2": -1.28, "r²SCAN+rVV10": -1.36, "optB88-vdW": -1.36, "RPBE": -0.93, "range": "0.43 eV, 35% of their mean size (0.08 eV without RPBE)", "signs": "agree"}, "in_rev-vdW-DF2": {"bonded": "O to 2 Al", "bonds_to_the_slab_Å": {"O1–Al(s)": [1.91, 1.91]}, "own_bonds_Å": {"O1–H2": 0.98}, "bader_charge_e": -0.96, "bader_charges_e": {"O1": -1.52, "H2": 0.56}, "work_function_eV": {"clean": 4.3, "with_it": 4.12}, "largest_move_of_a_slab_atom_Å": 0.11, "wavenumbers_cm-1": "120 318 392 475 821 3572", "structure_Å": "O1 0.00 0.00 1.34; H2 0.00 -0.74 1.98; Al(s) -1.40 0.08 0.04; Al(s) 1.40 0.08 0.04"}, "run_times": ["a search for a fragment's poses with the learned potential PET-MAD (86 atoms): 95 s on 16 vCPUs (AMD EPYC).", "relaxations with a learned potential, and not DFT (86 atoms): 7 s on one shared H100.", "rev-vdW-DF2 relaxation of a slab, 4 runs (84 to 86 atoms): 22 to 173 s each on 16 vCPUs (AMD EPYC, Intel Xeon).", "rev-vdW-DF2 single point on a slab, with a search for lower electronic states, 3 runs (84 to 86 atoms): 23 to 285 s each on 16 vCPUs (AMD EPYC).", "r²SCAN+rVV10 single point on a slab, with a search for lower electronic states, 2 runs (84 to 86 atoms): 110 to 163 s each on 16 vCPUs (AMD EPYC, Intel Xeon).", "optB88-vdW single point on a slab, with a search for lower electronic states, 2 runs (84 to 86 atoms): 43 to 51 s each on 16 vCPUs (AMD EPYC, Intel Xeon).", "RPBE single point on a slab, with a search for lower electronic states, 2 runs (84 to 86 atoms): 29 to 31 s each on 16 vCPUs (AMD EPYC).", "rev-vdW-DF2 force constants of an adsorbate by finite differences in the DFT code (86 atoms): 129 s on 16 vCPUs (AMD EPYC)."]}